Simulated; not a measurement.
{"material": "amorphous SiO₂/largely crystalline HfO₂ with an oxide layer of 75% Ta and 25% Sc", "family": "dipole layers between amorphous silica and largely crystalline hafnia", "design": {"dopant": "Sc", "codopant": "Ta", "share": 75}, "added_cations_1e14_per_cm2": {"Sc": 1.81, "Ta": 5.44}, "method": "Learned potentials made this structure. NEP89 quenched the two films, and PET-MAD relaxed them, and then, with every mass set to 25 u, melted the middle of the stack at 5000 K, held it at 3200 K for 4.5 ps, cooled it to 1400 K in 9 ps and then to 100 K, and relaxed it. r²SCAN at 500 eV (PAW, Γ point, dipole correction) then relaxed it for up to 12 steps, towards 0.12 eV/Å. Atoms tagged 0 stayed where the potentials put them, and those tagged 2 moved as one body. The undoped stacks' and crystalline oxides' values were calculated beforehand in the DFT code, with the same PAW files. A threshold shift is the vacuum step of a blank, which is the same stack with a layer of HfO₂, less this stack's.", "check_against_measurements": "This method missed its check: for six elements, differences between mean shifts were 0.32 V off, where 0.25 was allowed and predicting no change gives 0.44. That supports a large change's direction, and not its size. The other quantities are unchecked. Measured with Sc alone, in other stacks: −0.05 V for a whole film of its oxide, with fixed charge taken out (Adachi et al., ECS Transactions 11(4), 157, 2007).", "limits": "There is no silicon channel, gate metal or fixed charge, and the layer was put at the interface by hand. The potentials have no explicit long-range electrostatics. PET-MAD's energies favour large dipoles more than r²SCAN's do, so it probably exaggerates differences between layers. The slab's free faces can set its gap. The melt's height is fixed by an assumed volume for each oxide, which the added thickness mostly repeats.", "note": "This is one small glass. Its step scatters from glass to glass by 0.6 to 1.2 V, depending on the layer, so only the mean of many is a prediction. A state's shares are as the DFT code divides it among the atoms, and another division would give other shares.", "zero_of_the_shifts": "The blank only adds HfO₂ to HfO₂, which should shift nothing, yet its vacuum step lies 0.26 ± 0.05 V from that of the stack with no layer, for an unknown cause. So the zero of these shifts is unsure by about that much, and those from the blank were mostly more negative than the measured ones. This layer's mean shift is negative from the blank and positive from the stack with no layer, so the calculation doesn't show which way it moves a threshold.", "threshold_shift_of_all_cells_V": {"mean": -0.075, "standard_error": 0.071, "cells": 124, "mean_from_the_stack_with_no_layer": 0.193}, "r2SCAN": {"vacuum_step_hafnia_less_silica_eV": -1.972, "slab_gap_eV": 3.856, "highest_filled_state_shares": {"O": 0.95, "Si": 0.02, "Hf": 0.01, "Sc": 0.01, "Ta": 0.01}, "lowest_empty_state_shares": {"O": 0.35, "Si": 0.0, "Hf": 0.11, "Sc": 0.0, "Ta": 0.54}, "threshold_shift_V": 0.111, "largest_force_left_eV_per_angstrom": 0.577, "dopants": {"Sc": {"effective_coordination_number": 4.55, "oxygen_bond_angstrom": 2.081, "share_of_its_oxygens_on_Si": 0.09, "share_of_its_oxygens_on_Hf": 0.73}, "Ta": {"effective_coordination_number": 4.91, "oxygen_bond_angstrom": 1.929, "share_of_its_oxygens_on_Si": 0.16, "share_of_its_oxygens_on_Hf": 0.68}}, "Si_O_Si_bridges": 42, "oxygens_on_one_Si": 12, "O_O_bonds": 0}, "structure_from_the_learned_potentials": {"cell_angstrom": [10.5, 10.5, 29.0], "elements": "O O O O Si O Si O O O O O Si O O Si Si Si O Si Si O O O Si O Si O O Si O O O Si O O O O O Si Si O O Si O O O O O Si Si O O O O O O Si Si O Si O O O Si Si O O Si O O Si O Hf Hf O O O O O O O O O O O O Hf O O Hf Hf O O O Hf Hf O O Hf O Hf Hf O Hf Hf Hf Hf O O Hf O Hf O O O O O O O O O O Hf O O O O Hf Hf Hf Hf O O O O Hf O Hf O O Hf O O O O O O O Sc O O O O O Ta O Ta Sc O Ta O O Ta O O O O Ta Ta", "tags": "01001111001000010100011011110001001000001110110010001011111100011010110121211222221112211222122211121112112111222212111121112122211212222221211111111111111111111111111111", "positions_angstrom": [[7.958, 3.794, 7.38], [6.09, 8.514, 9.777], [5.118, 6.359, 5.08], [9.864, 5.05, 5.83], [2.919, 9.63, 9.324], [0.888, 2.766, 9.592], [3.2, 4.455, 10.722], [4.749, 4.507, 11.232], [9.252, 0.925, 7.532], [0.346, 1.408, 5.399], [7.176, 5.217, 11.676], [6.62, 9.999, 7.394], [1.799, 3.466, 8.343], [5.679, 4.941, 7.169], [5.818, 0.955, 5.221], [9.025, 7.663, 13.958], [1.825, 1.175, 6.076], [8.177, 6.514, 11.568], [1.164, 7.209, 6.287], [4.845, 2.131, 5.772], [5.746, 4.946, 5.536], [6.46, 3.824, 9.421], [8.706, 0.982, 12.119], [1.703, 10.051, 6.082], [0.974, 1.278, 10.325], [7.645, 8.051, 11.675], [1.858, 7.406, 11.017], [1.727, 7.529, 12.613], [5.318, 7.782, 7.41], [0.31, 5.913, 6.861], [3.46, 8.271, 5.735], [2.543, 3.438, 11.839], [8.858, 8.914, 8.561], [5.643, 9.071, 8.343], [2.941, 8.543, 10.527], [2.117, 8.838, 8.161], [7.311, 4.863, 5.072], [4.976, 3.59, 5.02], [1.847, 2.175, 7.364], [2.095, 8.552, 6.562], [9.632, 7.523, 9.178], [6.072, 2.555, 15.362], [7.765, 0.777, 9.667], [9.296, 1.217, 5.902], [9.623, 9.109, 13.587], [3.14, 3.884, 9.184], [4.357, 10.012, 8.661], [9.771, 6.56, 7.887], [8.727, 6.504, 10.068], [6.4, 3.652, 7.853], [5.002, 7.804, 5.81], [8.697, 2.614, 5.326], [0.486, 7.683, 10.106], [8.28, 0.032, 5.353], [10.312, 0.272, 9.784], [6.323, 10.433, 11.61], [2.474, 5.905, 10.7], [9.008, 0.06, 8.867], [7.39, 1.105, 11.227], [5.263, 8.213, 12.448], [6.719, 10.214, 5.757], [3.318, 1.574, 5.498], [5.481, 2.404, 7.282], [0.9, 1.195, 11.956], [0.588, 2.885, 15.98], [8.514, 4.124, 5.884], [2.342, 0.547, 9.815], [6.064, 8.851, 5.132], [6.276, 4.029, 10.989], [9.23, 6.494, 12.817], [1.253, 4.799, 7.594], [6.28, 8.84, 11.346], [6.237, 2.421, 22.156], [8.976, 9.589, 19.812], [7.702, 2.419, 23.549], [4.872, 4.351, 16.712], [10.148, 4.234, 20.261], [0.984, 5.922, 22.159], [0.985, 9.426, 22.156], [0.987, 2.424, 22.166], [8.96, 9.434, 21.958], [3.748, 7.675, 23.915], [5.377, 2.384, 18.436], [7.452, 0.348, 17.027], [10.159, 9.548, 18.169], [6.554, 4.167, 23.978], [3.712, 9.436, 21.96], [1.018, 0.659, 18.55], [6.153, 10.01, 14.452], [3.747, 4.173, 23.926], [5.124, 7.67, 22.45], [7.707, 5.918, 23.548], [4.529, 4.181, 20.235], [1.31, 7.674, 23.968], [8.963, 2.422, 21.967], [5.118, 0.672, 22.448], [6.108, 0.351, 18.519], [4.727, 0.512, 16.731], [2.292, 7.491, 19.88], [10.368, 0.674, 22.451], [4.915, 0.584, 20.275], [0.373, 8.254, 16.638], [3.35, 9.282, 19.843], [6.56, 7.669, 23.974], [0.338, 6.024, 19.687], [2.966, 9.959, 15.914], [7.707, 9.423, 23.545], [3.764, 2.2, 19.831], [5.857, 7.882, 16.412], [2.272, 9.657, 17.929], [2.457, 5.922, 23.545], [6.234, 9.421, 22.16], [2.455, 2.423, 23.553], [8.994, 4.173, 23.922], [2.108, 5.029, 19.379], [1.303, 0.671, 23.977], [8.67, 1.194, 14.724], [0.967, 9.846, 15.546], [4.843, 7.636, 20.346], [7.414, 7.66, 14.229], [8.994, 0.671, 23.923], [10.062, 7.792, 20.354], [7.255, 8.854, 18.95], [6.266, 4.32, 18.685], [6.551, 0.672, 23.974], [2.395, 0.593, 20.121], [3.745, 0.674, 23.922], [1.306, 4.175, 23.98], [10.372, 7.674, 22.446], [8.77, 5.294, 16.772], [10.098, 0.551, 13.41], [10.371, 4.171, 22.454], [10.247, 0.722, 20.193], [8.961, 5.924, 21.962], [8.999, 7.675, 23.915], [3.714, 5.919, 21.962], [2.456, 9.426, 23.543], [3.712, 2.426, 21.968], [5.119, 4.168, 22.453], [8.057, 3.724, 17.889], [6.236, 5.917, 22.163], [3.958, 2.376, 16.431], [4.784, 9.203, 18.443], [7.173, 3.942, 20.308], [7.732, 0.838, 19.655], [10.11, 4.143, 16.013], [2.151, 3.39, 15.946], [0.233, 1.858, 17.166], [3.746, 8.678, 14.636], [2.577, 6.873, 14.252], [1.852, 4.979, 13.895], [4.146, 3.503, 14.188], [7.32, 5.077, 15.329], [9.579, 7.197, 15.449], [6.678, 2.553, 11.57], [6.992, 0.918, 15.36], [10.186, 6.415, 17.879], [2.297, 3.257, 13.729], [8.657, 2.772, 19.889], [3.034, 1.219, 14.988], [3.584, 5.995, 19.956], [4.767, 6.232, 14.406], [0.594, 2.297, 14.388], [5.614, 8.164, 14.338], [4.763, 6.046, 18.46], [7.268, 6.161, 18.127], [2.76, 2.053, 18.107], [1.999, 7.39, 16.091], [5.979, 7.614, 18.209], [5.557, 4.591, 15.04]]}, "structure_after_r2SCAN": {"cell_angstrom": [10.5, 10.5, 29.0], "elements": "O O O O Si O Si O O O O O Si O O Si Si Si O Si Si O O O Si O Si O O Si O O O Si O O O O O Si Si O O Si O O O O O Si Si O O O O O O Si Si O Si O O O Si Si O O Si O O Si O Hf Hf O O O O O O O O O O O O Hf O O Hf Hf O O O Hf Hf O O Hf O Hf Hf O Hf Hf Hf Hf O O Hf O Hf O O O O O O O O O O Hf O O O O Hf Hf Hf Hf O O O O Hf O Hf O O Hf O O O O O O O Sc O O O O O Ta O Ta Sc O Ta O O Ta O O O O Ta Ta", "tags": "01001111001000010100011011110001001000001110110010001011111100011010110121211222221112211222122211121112112111222212111121112122211212222221211111111111111111111111111111", "positions_angstrom": [[7.958, 3.794, 7.38], [6.088, 8.512, 9.754], [5.118, 6.359, 5.08], [9.864, 5.05, 5.83], [2.902, 9.665, 9.315], [0.872, 2.789, 9.571], [3.174, 4.521, 10.68], [4.71, 4.553, 11.248], [9.252, 0.925, 7.532], [0.346, 1.408, 5.399], [7.175, 5.056, 11.665], [6.62, 9.999, 7.394], [1.799, 3.466, 8.343], [5.679, 4.941, 7.169], [5.818, 0.955, 5.221], [8.497, 7.91, 13.834], [1.825, 1.175, 6.076], [8.057, 6.42, 11.586], [1.164, 7.209, 6.287], [4.845, 2.131, 5.772], [5.746, 4.946, 5.536], [6.425, 3.842, 9.41], [8.681, 1.208, 11.972], [1.703, 10.051, 6.082], [0.942, 1.342, 10.369], [7.336, 7.851, 11.706], [1.808, 7.46, 10.944], [1.498, 7.651, 12.501], [5.318, 7.782, 7.41], [0.31, 5.913, 6.861], [3.46, 8.271, 5.735], [2.463, 3.485, 11.703], [8.858, 8.914, 8.561], [5.643, 9.071, 8.343], [2.918, 8.572, 10.501], [2.117, 8.838, 8.161], [7.311, 4.863, 5.072], [4.976, 3.59, 5.02], [1.847, 2.175, 7.364], [2.095, 8.552, 6.562], [9.601, 7.517, 9.173], [5.964, 3.002, 14.485], [7.706, 0.739, 9.601], [9.296, 1.217, 5.902], [9.243, 9.209, 13.266], [3.145, 3.923, 9.153], [4.357, 10.012, 8.661], [9.771, 6.56, 7.887], [8.742, 6.525, 10.145], [6.4, 3.652, 7.853], [5.002, 7.804, 5.81], [8.697, 2.614, 5.326], [0.478, 7.72, 10.014], [8.28, 0.032, 5.353], [10.271, 0.323, 9.85], [6.398, 10.37, 11.638], [2.468, 5.972, 10.68], [9.008, 0.06, 8.869], [7.334, 1.101, 11.146], [4.923, 8.384, 12.296], [6.719, 10.214, 5.757], [3.318, 1.574, 5.498], [5.481, 2.404, 7.282], [0.853, 1.443, 12.035], [-0.178, 3.26, 15.733], [8.514, 4.124, 5.884], [2.299, 0.561, 9.869], [6.064, 8.851, 5.132], [6.196, 3.962, 10.97], [8.884, 6.545, 12.986], [1.253, 4.799, 7.594], [6.133, 8.822, 11.326], [5.349, 2.797, 21.918], [8.175, 9.967, 19.562], [6.814, 2.794, 23.311], [4.485, 4.441, 16.421], [9.334, 4.617, 20.046], [0.096, 6.297, 21.922], [0.097, 9.802, 21.918], [0.099, 2.8, 21.928], [8.072, 9.81, 21.721], [2.86, 8.051, 23.677], [4.527, 2.746, 18.284], [6.614, 1.036, 16.75], [9.388, 9.921, 17.938], [5.666, 4.543, 23.74], [2.824, 9.811, 21.722], [0.204, 1.037, 18.304], [5.432, 10.328, 14.335], [2.859, 4.549, 23.688], [4.236, 8.045, 22.212], [6.819, 6.294, 23.31], [3.73, 4.562, 20.032], [0.422, 8.05, 23.73], [8.075, 2.798, 21.729], [4.23, 1.047, 22.21], [5.313, 0.737, 18.242], [3.897, 0.967, 16.505], [1.504, 7.854, 19.63], [9.48, 1.05, 22.213], [4.065, 0.897, 20.018], [-0.205, 8.566, 16.522], [2.559, 9.664, 19.569], [5.672, 8.045, 23.736], [-0.424, 6.396, 19.535], [2.353, 10.265, 15.671], [6.819, 9.799, 23.307], [2.945, 2.565, 19.617], [5.179, 8.159, 16.241], [1.467, 10.011, 17.641], [1.569, 6.297, 23.307], [5.346, 9.796, 21.922], [1.567, 2.798, 23.316], [8.106, 4.549, 23.684], [1.317, 5.371, 19.159], [0.415, 1.047, 23.74], [8.211, 1.02, 14.532], [0.335, 10.12, 15.226], [4.057, 7.992, 20.068], [6.898, 8.116, 14.136], [8.106, 1.047, 23.686], [9.234, 8.171, 20.126], [6.476, 9.261, 18.668], [5.527, 4.674, 18.447], [5.663, 1.047, 23.736], [1.562, 0.922, 19.876], [2.857, 1.05, 23.684], [0.418, 4.551, 23.742], [9.484, 8.05, 22.208], [8.093, 5.699, 16.625], [9.86, 0.608, 13.407], [9.483, 4.547, 22.216], [9.407, 1.132, 19.939], [8.073, 6.3, 21.724], [8.111, 8.051, 23.678], [2.826, 6.295, 21.724], [1.568, 9.802, 23.306], [2.824, 2.802, 21.73], [4.231, 4.544, 22.216], [7.33, 4.105, 17.687], [5.348, 6.293, 21.925], [3.097, 2.813, 16.271], [3.984, 9.562, 18.131], [6.372, 4.224, 20.078], [6.909, 1.193, 19.41], [9.348, 4.524, 15.771], [1.375, 3.759, 15.787], [-0.566, 2.22, 16.911], [3.158, 8.939, 14.457], [2.036, 6.882, 14.174], [1.268, 5.03, 13.528], [3.467, 3.654, 14.251], [6.673, 5.598, 15.202], [8.965, 7.576, 15.385], [6.456, 2.444, 11.471], [6.484, 1.255, 14.946], [9.523, 6.8, 17.713], [1.703, 3.275, 13.452], [7.881, 3.1, 19.626], [2.235, 1.541, 14.754], [2.8, 6.334, 19.689], [4.206, 6.442, 14.202], [-0.124, 2.588, 14.203], [5.029, 8.413, 14.205], [3.973, 6.343, 18.17], [6.539, 6.534, 18.018], [1.896, 2.465, 17.946], [1.387, 7.666, 15.939], [5.211, 7.945, 18.037], [5.102, 4.752, 14.702]]}, "run_times": ["melt and quench of 2 cells with the learned potential PET-MAD, 64 runs (170 atoms): 2,195 to 5,505 s each on 4 vCPUs (AMD EPYC, Intel Xeon).", "r²SCAN relaxation, 126 runs (170 atoms): 146 to 971 s each on 16 vCPUs (AMD EPYC, Intel Xeon).", "HSE06 single point, 4 runs (170 atoms): 446 to 531 s each on 16 vCPUs (AMD EPYC)."]}